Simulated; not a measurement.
{"formula": "C3H6MnN4O4", "space_group": "Pca2_1", "property": "effective masses", "method": {"name": "r²SCAN+rVV10 without spin–orbit coupling or phonons, as the bare bands' conductivity masses, averaged over each edge's carriers at 300 K", "program": "The DFT code and BoltzTraP2 26.3.1"}, "notes": ["The layers lie in the ab plane.", "A carrier's mass is the harmonic mean over directions.", "The distance to the next band is the least at one k-point, among the states within 0.1 eV of the edge.", "The moments are held in their order, which a real crystal may have lost at 300 K. Another order, even of nearly the same energy, can halve or double a heavy mass.", "Values are capped at 50 mₑ. A heavier mass is only rough, and the interpolation's noise can make it far too light.", "Coordinates of k are in the reciprocal axes of the conventional cell.", "The remaining notes are on the crystal's structure and ground state.", "Without a U, the gap in r²SCAN+rVV10 of a compound with moments on an open d shell can be several times too narrow.", "r²SCAN+rVV10 can choose the wrong magnetic order, or give one to a crystal that really has none."], "caution": "Some of these results are doubtful; see the notes after them.", "values": {"electron_mass_mₑ": 5.7, "electron_masses_by_direction_mₑ": {"along c": 3.8, "along a": 6.7, "along b": 8.4}, "electron_mass_within_layers_mₑ": 7.5, "electron_density_of_states_mass_mₑ": 4.2, "effective_density_of_conduction_states_at_300_K_per_cm3": 2.1e+20, "conduction_bottom_at": "zone-boundary point k = (0, 0.5, 0)", "distance_to_the_next_conduction_band_of_its_spin_eV": 0.0, "hole_mass_mₑ": "over 50", "hole_masses_by_direction_mₑ": {"along b": 48, "along a": "over 50", "along c": "over 50"}, "hole_mass_within_layers_mₑ": "over 50", "hole_density_of_states_mass_mₑ": 25, "effective_density_of_valence_states_at_300_K_per_cm3": 3e+21, "valence_top_at": "zone-boundary point k = (0.5, 0, 0)", "distance_to_the_next_valence_band_of_its_spin_eV": 0.0}, "structure": {"cell": {"a": 9.741, "b": 8.371, "c": 8.108}, "sites": [["Mn", "4a", 0.0617, 0.2474, 0], ["C", "4a", 0.1849, 0.9913, 0.4661], ["C", "4a", 0.2477, 0.7021, 0.423], ["C", "4a", 0.2496, 0.8667, 0.855], ["O", "4a", 0.0442, 0.2464, 0.7287], ["O", "4a", 0.0657, 0.9675, 0.5217], ["O", "4a", 0.0718, 0.2669, 0.2626], ["O", "4a", 0.2506, 0.1179, 0.4949], ["N", "4a", 0.1413, 0.632, 0.4984], ["N", "4a", 0.1465, 0.6021, 0.9146], ["N", "4a", 0.1836, 0.4852, 0.5371], ["N", "4a", 0.1899, 0.468, 0.986], ["H", "4a", 0.0018, 0.3299, 0.3241], ["H", "4a", 0.0546, 0.1497, 0.6622], ["H", "4a", 0.0903, 0.3306, 0.6645], ["H", "4a", 0.1486, 0.2498, 0.3362], ["H", "4a", 0.1442, 0.8998, 0.8265], ["H", "4a", 0.1907, 0.8682, 0.2403]], "relaxed_in": "r²SCAN+rVV10", "starting_structure": "a measured one from the Crystallography Open Database"}, "ground_state": {"method": "r²SCAN+rVV10", "program": "dft", "energy_above_hull_meV_per_atom": 175, "magnetic_order": "antiferromagnetic"}, "notes_on_the_results": {"notes": ["Holes, whose edge lies at the zone-boundary point k = (0.5, 0, 0): 47.6 mₑ along b, 70 along a and 1400 along c, with a harmonic mean of 83. Within the layers the mass runs from 47.6 mₑ along b to 70 along a, with a harmonic mean of 57, or 48.8 with the heavier counted as 50. Their density-of-states mass, with all bands and valleys, is 24.5 mₑ. At the edge's own wavevector, the next band of its spin lies 0.01 eV lower. Among the states within 0.1 eV of the edge, that vertical distance falls to zero.", "The gap of these bands, 2.84 eV, is well under HSE06's, 4.77, so their edges may be other states than the real ones, or have other shapes.", "The remaining notes are on the crystal's structure and ground state.", "In rougher runs, whose k-points may differ, another magnetic order lies only 2.5 meV per Mn above the one that is given, and has a gap in r²SCAN+rVV10 that is about 0.3 eV narrower."], "on_the_method": {"known_error": "We have no test on magnets or on bands as narrow as its electrons' and holes', whose masses depend strongly on the functional, and whose real carriers often hop as small polarons."}}, "run_times": {"this_property": ["r²SCAN+rVV10 single point with band energies, 5 runs (72 atoms, 72 k-points, spin-polarised): from 59 s (bands at 5 k-points) to 4.8 min (bands at 320 k-points) on 16 vCPUs (AMD EPYC), summing to 16 min.", "BoltzTraP2, band interpolation and Boltzmann transport (72 atoms, 20 bands, 207 irreducible k-points): 5 s on 4 vCPUs (AMD EPYC).", "Together these used 4.4 vCPU-hours."]}}